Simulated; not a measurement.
{"material": "amorphous SiO₂/largely crystalline HfO₂ with an oxide layer of 50% In and 50% Ti", "family": "dipole layers between amorphous silica and largely crystalline hafnia", "design": {"dopant": "In", "codopant": "Ti", "share": 50}, "added_cations_1e14_per_cm2": {"In": 3.63, "Ti": 3.63}, "method": "Learned potentials made this structure. NEP89 quenched the two films, and PET-MAD relaxed them, and then, with every mass set to 25 u, melted the middle of the stack at 5000 K, held it at 3200 K for 4.5 ps, cooled it to 1400 K in 9 ps and then to 100 K, and relaxed it. r²SCAN at 500 eV (PAW, Γ point, dipole correction) then relaxed it for up to 12 steps, towards 0.12 eV/Å. Atoms tagged 0 stayed where the potentials put them, and those tagged 2 moved as one body. The undoped stacks' and crystalline oxides' values were calculated beforehand in the DFT code, with the same PAW files. A threshold shift is the vacuum step of a blank, which is the same stack with a layer of HfO₂, less this stack's.", "check_against_measurements": "This method missed its check: for six elements, differences between mean shifts were 0.32 V off, where 0.25 was allowed and predicting no change gives 0.44. That supports a large change's direction, and not its size. The other quantities are unchecked. No measured shift was compared for In. Measured with Ti alone, in other stacks: about +0.25 V for 1 nm of its oxide (Maeng et al., Applied Physics Letters 96, 082905, 2010).", "limits": "There is no silicon channel, gate metal or fixed charge, and the layer was put at the interface by hand. The potentials have no explicit long-range electrostatics. PET-MAD's energies favour large dipoles more than r²SCAN's do, so it probably exaggerates differences between layers. The slab's free faces can set its gap. The melt's height is fixed by an assumed volume for each oxide, which the added thickness mostly repeats.", "note": "This is one small glass. Its step scatters from glass to glass by 0.6 to 1.2 V, depending on the layer, so only the mean of many is a prediction. A state's shares are as the DFT code divides it among the atoms, and another division would give other shares.", "zero_of_the_shifts": "The blank only adds HfO₂ to HfO₂, which should shift nothing, yet its vacuum step lies 0.26 ± 0.05 V from that of the stack with no layer, for an unknown cause. So the zero of these shifts is unsure by about that much, and those from the blank were mostly more negative than the measured ones. This layer's mean shift is negative from the blank and positive from the stack with no layer, so the calculation doesn't show which way it moves a threshold.", "threshold_shift_of_all_cells_V": {"mean": -0.048, "standard_error": 0.059, "cells": 126, "mean_from_the_stack_with_no_layer": 0.223}, "r2SCAN": {"vacuum_step_hafnia_less_silica_eV": -1.996, "slab_gap_eV": 2.623, "highest_filled_state_shares": {"O": 0.96, "Si": 0.03, "Hf": 0.0, "In": 0.01, "Ti": 0.0}, "lowest_empty_state_shares": {"O": 0.18, "Si": 0.01, "Hf": 0.02, "In": 0.02, "Ti": 0.77}, "threshold_shift_V": 0.706, "largest_force_left_eV_per_angstrom": 0.085, "dopants": {"In": {"effective_coordination_number": 4.73, "oxygen_bond_angstrom": 2.126, "share_of_its_oxygens_on_Si": 0.32, "share_of_its_oxygens_on_Hf": 0.74}, "Ti": {"effective_coordination_number": 4.43, "oxygen_bond_angstrom": 1.87, "share_of_its_oxygens_on_Si": 0.35, "share_of_its_oxygens_on_Hf": 0.65}}, "Si_O_Si_bridges": 42, "oxygens_on_one_Si": 13, "O_O_bonds": 0}, "structure_from_the_learned_potentials": {"cell_angstrom": [10.5, 10.5, 29.0], "elements": "O Si O Si O O O Si Si Si Si O O O O O O O Si O O O O O O O O Si Si O O O Si Si Si Si O O O O O Si O Si Si O O Si O O O Si Si Si O O Si O O O O O O O O O O Si Si O O Si O O O Hf Hf O O O O Hf Hf O O Hf O O O Hf Hf O Hf O O O O O O Hf Hf Hf O Hf Hf O O O O O O O O O Hf Hf Hf O O O O Hf Hf O O O Hf O O Hf O Hf Hf O Hf O O O O Hf O O O O O O In O In Ti Ti O O O O In Ti O In O O O O O O Ti", "tags": "0001110010001000011100110010001011000011000011100001111111001111101111101221112211222212211111211122221112111111111222212222221111212121221222221111111111111111111111", "positions_angstrom": [[5.39, 8.342, 5.786], [2.246, 3.444, 5.87], [2.34, 6.485, 7.854], [2.526, 8.795, 11.523], [9.066, 5.204, 10.545], [5.495, 6.146, 11.811], [1.194, 2.421, 5.152], [0.856, 8.887, 6.368], [8.937, 4.04, 9.41], [4.861, 2.137, 6.484], [2.404, 6.354, 6.225], [0.125, 1.775, 7.477], [9.459, 9.751, 10.446], [1.341, 10.381, 5.931], [5.27, 7.155, 8.102], [6.27, 3.005, 6.496], [5.158, 4.375, 8.345], [3.883, 3.488, 10.419], [1.734, 1.237, 11.199], [9.687, 8.493, 18.084], [3.773, 2.955, 5.577], [7.704, 4.504, 8.38], [8.32, 1.172, 12.062], [10.091, 6.27, 12.617], [3.962, 6.274, 5.856], [1.108, 8.76, 7.966], [2.511, 8.074, 10.06], [6.443, 4.4, 7.349], [5.823, 9.786, 6.4], [7.312, 9.922, 5.811], [7.154, 0.318, 10.118], [1.628, 7.661, 5.63], [4.827, 8.59, 16.532], [7.259, 1.865, 10.745], [0.986, 2.712, 8.457], [5.941, 8.342, 8.957], [6.418, 5.698, 6.357], [5.719, 9.681, 8.028], [2.681, 10.414, 11.285], [6.034, 2.314, 15.244], [4.353, 1.982, 8.036], [0.433, 1.247, 5.974], [5.031, 0.62, 5.926], [8.786, 10.09, 6.364], [9.478, 0.043, 11.855], [5.293, 8.427, 10.417], [3.756, 8.138, 12.409], [1.553, 7.498, 8.868], [9.752, 8.802, 6.1], [9.444, 0.815, 5.512], [1.853, 4.984, 5.535], [1.838, 4.003, 12.398], [10.476, 5.866, 10.973], [5.266, 7.709, 11.87], [0.372, 0.817, 11.976], [2.244, 2.474, 12.12], [9.784, 4.936, 13.648], [6.189, 2.51, 9.701], [0.121, 3.906, 9.105], [8.699, 10.322, 7.979], [7.556, 8.324, 9.205], [6.294, 8.873, 15.796], [6.407, 2.617, 12.1], [0.321, 6.884, 9.761], [1.536, 1.765, 9.677], [2.088, 3.343, 7.469], [1.299, 4.938, 11.186], [8.2, 9.815, 9.415], [4.79, 3.046, 9.184], [8.596, 2.639, 10.111], [6.395, 8.378, 12.868], [5.295, 6.881, 6.5], [8.405, 4.206, 13.392], [7.802, 0.518, 23.844], [7.474, 9.268, 22.03], [2.137, 4.221, 17.992], [0.064, 0.746, 15.922], [1.86, 9.087, 18.048], [10.243, 0.523, 23.793], [4.946, 9.274, 21.834], [8.564, 5.549, 19.158], [5.488, 4.015, 16.223], [1.112, 4.018, 22.319], [2.551, 4.016, 23.846], [4.992, 7.522, 23.792], [8.948, 5.768, 23.419], [0.415, 0.679, 17.922], [7.802, 4.018, 23.848], [2.225, 2.268, 22.031], [10.355, 2.082, 19.495], [7.363, 4.06, 18.72], [1.384, 6.961, 14.852], [6.374, 0.574, 16.3], [4.362, 10.225, 16.569], [2.552, 0.517, 23.845], [8.827, 7.693, 14.613], [3.27, 4.568, 16.318], [0.312, 9.352, 15.32], [7.474, 2.269, 22.032], [3.697, 5.767, 23.42], [3.698, 9.266, 23.419], [6.362, 4.019, 22.32], [9.172, 0.046, 19.689], [10.398, 5.798, 19.677], [0.427, 9.376, 19.588], [2.224, 9.268, 22.031], [2.927, 2.381, 18.497], [6.124, 7.544, 20.225], [3.882, 0.191, 19.301], [8.526, 2.583, 19.241], [8.472, 0.517, 16.776], [5.94, 3.898, 20.154], [1.18, 0.609, 20.253], [0.746, 3.962, 19.998], [4.81, 2.055, 19.649], [1.111, 0.518, 22.32], [8.948, 2.268, 23.421], [10.243, 4.023, 23.789], [10.197, 2.275, 21.835], [3.191, 5.104, 19.289], [7.803, 7.518, 23.845], [1.112, 7.518, 22.317], [8.947, 9.268, 23.42], [2.552, 7.516, 23.843], [10.196, 9.277, 21.833], [10.196, 5.777, 21.834], [5.36, 9.343, 19.652], [9.242, 9.48, 13.073], [0.859, 5.93, 17.874], [3.323, 5.93, 14.79], [2.224, 5.766, 22.031], [2.631, 0.456, 17.658], [6.362, 7.518, 22.319], [4.721, 8.104, 18.083], [6.361, 0.517, 22.319], [6.14, 0.66, 20.26], [7.475, 5.767, 22.033], [10.243, 7.523, 23.79], [0.825, 7.508, 20.218], [3.697, 2.267, 23.421], [4.947, 2.274, 21.837], [4.992, 4.022, 23.792], [4.993, 0.519, 23.791], [4.946, 5.776, 21.835], [0.624, 4.009, 13.467], [1.956, 1.181, 15.923], [0.833, 7.73, 16.753], [0.161, 3.274, 17.534], [5.045, 4.215, 11.946], [7.525, 8.895, 14.152], [9.458, 3.759, 16.211], [5.206, 5.181, 14.702], [7.701, 3.917, 16.662], [5.738, 2.281, 17.852], [5.799, 5.177, 17.817], [7.663, 2.289, 13.755], [8.473, 9.898, 18.189], [7.297, 0.244, 14.496], [4.945, 5.997, 19.573], [9.519, 2.295, 15.104], [3.932, 7.61, 15.636], [9.884, 5.228, 15.276], [6.671, 9.862, 18.172], [3.147, 4.734, 13.071], [1.188, 8.496, 12.422], [0.033, 8.11, 13.834]]}, "structure_after_r2SCAN": {"cell_angstrom": [10.5, 10.5, 29.0], "elements": "O Si O Si O O O Si Si Si Si O O O O O O O Si O O O O O O O O Si Si O O O Si Si Si Si O O O O O Si O Si Si O O Si O O O Si Si Si O O Si O O O O O O O O O O Si Si O O Si O O O Hf Hf O O O O Hf Hf O O Hf O O O Hf Hf O Hf O O O O O O Hf Hf Hf O Hf Hf O O O O O O O O O Hf Hf Hf O O O O Hf Hf O O O Hf O O Hf O Hf Hf O Hf O O O O Hf O O O O O O In O In Ti Ti O O O O In Ti O In O O O O O O Ti", "tags": "0001110010001000011100110010001011000011000011100001111111001111101111101221112211222212211111211122221112111111111222212222221111212121221222221111111111111111111111", "positions_angstrom": [[5.39, 8.342, 5.786], [2.246, 3.444, 5.87], [2.34, 6.485, 7.854], [2.608, 8.758, 11.489], [9.093, 5.171, 10.547], [5.581, 6.128, 11.688], [1.194, 2.421, 5.152], [0.856, 8.887, 6.368], [8.941, 4.028, 9.392], [4.861, 2.137, 6.484], [2.404, 6.354, 6.225], [0.125, 1.775, 7.477], [9.492, 9.695, 10.415], [1.341, 10.381, 5.931], [5.27, 7.155, 8.102], [6.27, 3.005, 6.496], [5.158, 4.375, 8.345], [3.943, 3.484, 10.441], [1.823, 1.19, 11.156], [9.973, 8.413, 18.0], [3.773, 2.955, 5.577], [7.704, 4.504, 8.38], [8.422, 1.128, 12.003], [10.199, 6.224, 12.564], [3.962, 6.274, 5.856], [1.108, 8.76, 7.966], [2.549, 8.036, 10.038], [6.443, 4.4, 7.349], [5.823, 9.786, 6.4], [7.312, 9.922, 5.811], [7.175, 0.282, 10.119], [1.628, 7.661, 5.63], [5.046, 8.51, 16.443], [7.302, 1.833, 10.71], [0.986, 2.712, 8.457], [5.941, 8.342, 8.957], [6.418, 5.698, 6.357], [5.719, 9.681, 8.028], [2.781, 10.373, 11.242], [6.209, 2.262, 15.163], [4.353, 1.982, 8.036], [0.433, 1.247, 5.974], [5.031, 0.62, 5.926], [8.786, 10.09, 6.364], [9.57, -0.008, 11.815], [5.298, 8.465, 10.413], [3.812, 8.063, 12.394], [1.553, 7.498, 8.868], [9.752, 8.802, 6.1], [9.444, 0.815, 5.512], [1.853, 4.984, 5.535], [1.942, 3.957, 12.282], [10.533, 5.809, 10.918], [5.326, 7.682, 11.826], [0.47, 0.749, 11.934], [2.34, 2.411, 12.084], [9.9, 4.889, 13.577], [6.214, 2.485, 9.683], [0.121, 3.906, 9.105], [8.699, 10.322, 7.979], [7.556, 8.302, 9.197], [6.506, 8.739, 15.71], [6.513, 2.581, 12.076], [0.324, 6.876, 9.745], [1.572, 1.761, 9.658], [2.088, 3.343, 7.469], [1.387, 4.913, 11.089], [8.219, 9.783, 9.405], [4.814, 3.036, 9.181], [8.622, 2.613, 10.067], [6.465, 8.335, 12.817], [5.295, 6.881, 6.5], [8.494, 4.181, 13.405], [8.144, 0.436, 23.697], [7.816, 9.186, 21.884], [2.439, 4.154, 17.865], [0.314, 0.656, 15.785], [2.158, 9.006, 17.952], [10.585, 0.441, 23.646], [5.287, 9.192, 21.688], [8.865, 5.444, 19.006], [5.729, 4.016, 16.03], [1.454, 3.936, 22.173], [2.893, 3.935, 23.699], [5.334, 7.441, 23.646], [9.29, 5.686, 23.273], [0.669, 0.592, 17.78], [8.144, 3.936, 23.701], [2.567, 2.186, 21.885], [10.645, 1.998, 19.346], [7.651, 3.976, 18.546], [1.575, 6.885, 14.731], [6.6, 0.531, 16.246], [4.621, 10.147, 16.487], [2.894, 0.435, 23.699], [8.943, 7.602, 14.512], [3.523, 4.531, 16.174], [0.48, 9.233, 15.26], [7.816, 2.187, 21.886], [4.038, 5.685, 23.274], [4.039, 9.184, 23.273], [6.704, 3.938, 22.174], [9.475, -0.002, 19.58], [10.693, 5.711, 19.54], [0.712, 9.285, 19.479], [2.566, 9.186, 21.884], [3.232, 2.311, 18.344], [6.458, 7.467, 20.084], [4.188, 0.12, 19.174], [8.833, 2.517, 19.066], [8.721, 0.442, 16.662], [6.264, 3.824, 20.011], [1.506, 0.525, 20.09], [1.058, 3.887, 19.849], [5.116, 1.968, 19.52], [1.453, 0.436, 22.173], [9.29, 2.187, 23.274], [10.585, 3.941, 23.643], [10.539, 2.193, 21.689], [3.52, 5.014, 19.151], [8.145, 7.436, 23.698], [1.454, 7.436, 22.171], [9.289, 9.186, 23.273], [2.894, 7.435, 23.697], [10.538, 9.195, 21.687], [10.537, 5.695, 21.688], [5.653, 9.266, 19.528], [9.366, 9.443, 13.05], [1.163, 5.846, 17.75], [3.484, 5.905, 14.656], [2.566, 5.685, 21.884], [2.882, 0.396, 17.557], [6.703, 7.436, 22.173], [4.98, 8.016, 17.993], [6.703, 0.436, 22.172], [6.456, 0.573, 20.12], [7.816, 5.685, 21.887], [10.585, 7.441, 23.644], [1.136, 7.416, 20.084], [4.039, 2.185, 23.275], [5.289, 2.192, 21.69], [5.334, 3.94, 23.646], [5.335, 0.438, 23.645], [5.287, 5.695, 21.689], [0.697, 3.936, 13.317], [2.214, 1.019, 15.778], [1.146, 7.663, 16.66], [0.48, 3.178, 17.383], [5.173, 4.19, 11.936], [7.642, 8.823, 14.077], [9.731, 3.66, 16.095], [5.39, 5.136, 14.489], [7.959, 3.819, 16.507], [6.065, 2.17, 17.749], [6.077, 5.106, 17.658], [7.823, 2.228, 13.696], [8.764, 9.834, 18.083], [7.436, 0.179, 14.431], [5.266, 5.93, 19.42], [9.765, 2.204, 14.977], [4.092, 7.553, 15.58], [10.105, 5.165, 15.196], [6.96, 9.758, 18.045], [3.23, 4.694, 12.983], [1.261, 8.473, 12.364], [0.139, 8.035, 13.768]]}, "run_times": ["melt and quench of 2 cells with the learned potential PET-MAD, 64 runs (166 atoms): 2,006 to 6,057 s each on 4 vCPUs (AMD EPYC, Intel Xeon).", "r²SCAN relaxation, 127 runs (166 atoms): 87 to 971 s each on 16 vCPUs (AMD EPYC, Intel Xeon).", "HSE06 single point, 4 runs (166 atoms): 554 to 1,938 s each on 16 vCPUs (AMD EPYC, Intel Xeon)."]}